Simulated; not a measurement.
{"property": "XPS core-level shifts at a defect", "host": "zinc-blende ZnSe", "formula": "ZnSe", "space_group": "F-43m", "defect": "P on a site of Se", "symbol": "P_Se(-1)", "charge": -1, "series": ["Core-level shifts of the host's atoms around a guest on a site of Se in zinc-blende ZnSe"], "method": "Every value is calculated by DFT, and not measured, in the plane-wave PAW program VASP 6.6.1. The cell has 216 sites, on a lattice from r²SCAN in our DFT code, with one mean-value k-point, a cutoff of 320 eV, a finer grid for the density than usual and the PAW files P_GW, Se_GW and Zn. The start is the lowest state of this charge in an earlier search of many sites, shapes and spins, in r²SCAN and HSE06. Its relaxation is in the meta-GGA r²SCAN, as a closed shell. That state's bonds, charges and core levels are used to choose at most three atoms, within 5.5 Å of the defect. On that structure, r²SCAN, the screened hybrid HSE06 and the GGA PBEsol give each one's binding energy as the difference of two total energies (ΔSCF), without and with a whole core hole. Its electron leaves the cell, the valence electrons relax, and the atoms and the other core electrons are held. The hole has no spin, and there is no spin–orbit coupling. Such an energy holds a constant of the PAW file, so only its shift is given, from a reference in the same supercell. Our own code aligns each cell with the perfect one by its far atoms' core levels, and takes out the potential of a charged defect's images, as Kumagai and Oba's point charges (Phys. Rev. B 89, 195205) in the crystal's calculated static permittivity. Bader charges are from critic2, with the smooth valence density summed in the whole density's basins, so they can differ from all-electron ones. The warm-ups start from neutral atoms' density, which in a charged cell draws a harmless warning from VASP's mixer (BRMIX).", "definitions": "A positive shift is to a higher binding energy. It's that between two peaks of one sample, with one Fermi level, in the limit of few defects. A defect that moves the Fermi level also moves all the peaks together, which isn't counted. A charged defect's own potential is counted, with no screening by free carriers or by a nearby defect of the other sign. The initial-state part is from the Kohn–Sham core level in the ground state, and the screening part is the rest, which is negative where the electrons screen the hole better than at the reference. The final state is the one that an SCF with a closed shell reached, and there are no satellites, widths or intensities. Few atoms lie beside a dilute defect, so a shift doesn't show that its peak could be seen. A small v is a vacancy.", "lab_check": "This method missed its lab check, whose mark was a mean miss of 25%. On 36 shifts of a host's atom with one or two known bonds changed, r²SCAN's mean miss was 0.63 eV, or 56% of the measured shifts' mean size (59% in HSE06 and 52% in PBEsol). Of the 34 that were measured at 0.3 eV or more, it gave 33 the right sign and 1 almost no shift, but it gave the smaller shift of Si–H in silicon the wrong sign. All are lines of O, C, Si, Ge or As, so no metal's line was checked, and none was measured at a lone defect in a bulk crystal. They are of the same bond at a surface, at an interface or in a film, where its strain, screening and charge differ. Our shift was too large in 13 of the 14 where our defect was charged (mostly O–H), and too small in 15 of the 22 where it was neutral. On 6 shifts between two forms of a guest, mostly in heavily doped or implanted samples, r²SCAN's mean miss was 2.55 eV (89%), with every sign right. Most of that miss is from two shifts in SiO₂ between forms of opposite charge, which it made about 2.5 times too large.", "known_error": "In our tests in r²SCAN, a cell about twice as large moved 35 shifts at 16 charged defects by a mean 0.02 eV (1.5% of their mean size) and at most 0.08, and 12 shifts at 6 neutral ones by a mean 0.04 eV (6%) and at most 0.15, at a deep defect in silicon. A cutoff of 600 eV with harder PAW files for the light elements moved 20 shifts by a mean 0.01 eV (0.7%). Like atoms' core levels in the perfect cells differ by up to 0.04 eV, and mostly by under 0.01, so a shift of under 0.1 eV means little. Searching 47 defects again, with three times the random moves, found a state that was over 0.1 eV lower at 5 of their 154 stable charges (3%), all in oxides.", "notes": ["P's own line isn't given, as this defect is the reference for P's other forms in this crystal."], "lines": [{"line": "Zn 2p", "atom": "Zn4", "which": "the Zn whose bonds the defect changes most, or one of several such, which is on or near a site of its own, 2.3 Å from the nearest part of the defect", "neighbours_in_r²SCAN": "1 P at 2.28 Å and 3 Se at 2.50 Å", "Bader_charge_in_r²SCAN_e": 0.73, "against": "the line of Zn in the perfect crystal", "shift_eV": {"r²SCAN": -0.75, "HSE06": -0.79, "PBEsol": -0.69}, "agreement_between_methods": "The three methods agree on the sign. They span 0.10 eV, or 13% of their mean size.", "parts_in_r²SCAN_eV": {"initial_state": -0.62, "screening": -0.13}, "alignment_and_images_included_in_r²SCAN_eV": -0.25, "reference_sites_in_r²SCAN": [{"neighbours": "4 Se at 2.45 Å", "Bader_charge_e": 0.8}]}, {"line": "Se 3d", "atom": "Se11", "which": "of the Se at and around the defect, the one with the largest initial-state shift, which is on or near a site of its own, 4.0 Å from the nearest part of the defect", "neighbours_in_r²SCAN": "4 Zn at 2.44 to 2.50 Å", "Bader_charge_in_r²SCAN_e": -0.8, "against": "the line of Se in the perfect crystal", "shift_eV": {"r²SCAN": -0.4, "HSE06": -0.41, "PBEsol": -0.38}, "agreement_between_methods": "The three methods agree on the sign. They span 0.03 eV, or 8% of their mean size.", "parts_in_r²SCAN_eV": {"initial_state": -0.39, "screening": -0.01}, "alignment_and_images_included_in_r²SCAN_eV": -0.24, "reference_sites_in_r²SCAN": [{"neighbours": "4 Zn at 2.45 Å", "Bader_charge_e": -0.8}]}], "structure_in_r²SCAN": {"shape": "One P lies on a 4-fold site of Se, with 4 Zn at 2.28 to 2.29 Å.", "largest_force_eV_per_Å": 0.02, "triplet_above_the_closed_shell_at_this_structure_and_k_point_eV": 2.34, "nearest_and_most_shifted_atoms": {"columns": "atom, x, y and z (Å from the defect's middle), Bader charge (e), and initial-state shift (eV; Se 3d and Zn 2p) from its own site in the perfect crystal, or for one of the defect's own atoms from its reference", "rows": ["P1 0.000 0.000 0.000 -0.84 –", "Zn2 -1.319 -1.314 -1.321 +0.73 -0.62", "Zn3 -1.322 1.319 1.315 +0.73 -0.61", "Zn4 1.314 1.319 -1.324 +0.73 -0.62", "Zn5 1.321 -1.320 1.318 +0.73 -0.62", "Se6 0.011 -2.827 2.822 -0.80 -0.39", "Se7 2.827 -0.011 2.826 -0.80 -0.39", "Se8 -0.019 2.831 2.822 -0.80 -0.39", "Se9 2.825 2.829 -0.021 -0.80 -0.39", "Se10 -2.831 0.017 2.822 -0.80 -0.39", "Se11 2.826 -2.828 0.007 -0.80 -0.39", "Se12 -2.832 -2.826 -0.022 -0.80 -0.39", "Se13 2.823 0.016 -2.836 -0.80 -0.39", "Se14 -0.020 -2.826 -2.834 -0.80 -0.39", "Se15 -2.832 2.828 0.009 -0.80 -0.39", "Se16 0.010 2.829 -2.833 -0.80 -0.39"]}, "primitive_cell_Å": ["2.8333 -2.8333 0.0000", "-2.8333 0.0000 -2.8333", "2.8333 2.8333 0.0000"], "supercell_matrix": [[-3, 0, 3], [-3, 0, -3], [-3, -6, -3]], "nearest_image_Å": 17}, "run_times": ["r²SCAN relaxation in VASP, with core levels and a triplet's single point (216 atoms): 1,253 s on 16 vCPUs (Intel Xeon).", "r²SCAN relaxation of the perfect cell in VASP, with core levels (216 atoms): 1,270 s on 16 vCPUs (AMD EPYC).", "r²SCAN single point in VASP, and its Bader charges in critic2, 2 runs (216 atoms): 962 to 1,531 s each on 16 vCPUs (AMD EPYC).", "r²SCAN single points without a core hole and with each, in VASP, from a semilocal warm-up, 3 runs (216 atoms): 1,303 to 2,420 s each on 16 vCPUs (Intel Xeon).", "HSE06 single point without a core hole, in VASP, from a semilocal warm-up, 2 runs (216 atoms): 6,090 to 7,596 s each on 16 vCPUs (AMD EPYC, Intel Xeon).", "HSE06 single point with a core hole, in VASP, from a semilocal warm-up, 4 runs (216 atoms): 4,676 to 6,619 s each on 16 vCPUs (AMD EPYC, Intel Xeon).", "PBEsol single points without a core hole and with each, in VASP, from a semilocal warm-up, 3 runs (216 atoms): 960 to 2,407 s each on 16 vCPUs (AMD EPYC, Intel Xeon).", "PBEsol single point without a core hole, in VASP, from a semilocal warm-up (216 atoms): 450 s on 16 vCPUs (AMD EPYC)."]}